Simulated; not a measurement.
{"step": "the O vacancy + H₂ → 2 H on its cations", "site": "a vacancy of O", "place": "1.0 Å into the amorphous HfO₂ from interface 2, the first interface of SiO₂ with HfO₂", "stack": "La-doped HfO₂/SiO₂ on Si(001)", "series": ["the reactions of one O vacancy (at O231, a vacancy of O) in a stack of La-doped HfO₂/SiO₂ on Si(001), by the reagent", "the step the O vacancy + H₂ → 2 H on its cations, at the O vacancy of amorphous HfO₂ in a stack of La-doped HfO₂/SiO₂ on Si(001), by its depth at interface 2, the first interface of SiO₂ with HfO₂"], "model": "The clean cell has 287 atoms and is 10.9 × 10.9 Å in the plane. It repeats 16 Å of Si, 6 Å of amorphous SiO₂, 11 Å of amorphous HfO₂ and 6 Å of amorphous SiO₂, with no vacuum. The cell is a periodic stack of 16 Å of Si(001), at its own r²SCAN lattice in the plane, and 11 Å of amorphous HfO₂, of about 9.0 g/cm³, with 6 Å of amorphous SiO₂ between them on each side. Two La atoms (1.7×10¹⁴ cm⁻²) lie at each interface of the SiO₂ with the HfO₂, as a dipole layer. The channel's two faces have 24 Si–O and 4 Si–H bonds, and 2 Si–Si between their own atoms. The film has just enough oxygen to close every shell. The learned potentials NEP89 and PET-MAD melted the film and cooled it over about 160 ps, with restraints that kept the faces' chosen bonds, the layers and a small dipole, and kept it from crystallising. It was chosen from several such quenches for a clean gap and a weak field in the channel, in r²SCAN. r²SCAN made and undid 24 defects in it, to let it settle, and relaxed its atoms and its period. A real interface has many local structures, and this is only one model.", "method": "Plane-wave PAW DFT in our DFT code, with waves that fade out about a cutoff of 510 eV and end at 561, the one k-point (¼, ¼, ¼) and 0.01 eV of Gaussian smearing. A model of springs sketched routes for this step, with its possible partners and the sides from which they meet. PET-MAD and another learned potential followed those, and proposed 3 routes. The meta-GGA r²SCAN took a single point at each one's top, and relaxed the ends of each, with all atoms free in a fixed lattice. It ran a climbing-image nudged elastic band of five inner images on 2 of them, and the one with about the lowest top is given, with a preference for the named bonds and for low ends. The screened hybrid HSE06 then relaxed that route's ends and band again. The values in the double range-separated hybrid HISS are single points on HSE06's structures. The values in r²SCAN+rVV10 and the GGA RPBE are single points on r²SCAN's structures. The periodic images of each stage's fitted dipole are removed by this study's own model of layered dielectrics. Every functional's start, top and end were solved with a search for lower electronic states. This is one step at one site of one model, and another mechanism can be lower. The energies have no vibrations, tunnelling or temperature.", "known_errors": "Against 10 measured activation energies of H₂'s reaction with dangling bonds and of the H's loss, with zero-point terms, HSE06 was 0.35 eV off on average (16% of their size). That missed our marks, but beat predicting no change between like cases. The others' mean misses were: HISS 0.36 eV (17%), r²SCAN 0.39 eV (18%). At the Si and Ge of a channel, its barriers counted from H₂ in the gas were on average 0.33 eV too low (21%), and its energies to free an H atom 0.48 eV too high (18%). Some of the measured barriers count from H₂ dissolved in the oxide, which could move that first error by 0.1 eV (6%) either way. Those are all in Si, SiGe, SiC or SiO₂, and no other material's, passivant's or step's energy was checked. In 162 cases drawn at random, a wider search from another seed found a top over 0.1 eV lower in r²SCAN for 11, by up to 1.05 eV (65% of its barrier). In 124 cases, VASP's r²SCAN barrier on the same structures differed by 0.01 eV on average (0.9%). A site alone was relaxed once from the clean stack's structure, with no search for lower forms. ", "conventions": "The reaction energy is the end's less the start's. Each is this route's own local minimum, with the reactants or the products side by side, and their lowest form can lie well under it. Atoms keep their numbers in the clean stack, but for added ones and the site's own H, which follow those, and z runs across the layers. Each near atom is given in one periodic image, so a bond may cross the cell's edge. An IAO charge is an atom's charge in our DFT code's intrinsic atomic orbitals.", "bonds_in_HSE06": {"broken": ["Si124–Hf189", "Hf153–O198", "H288–H289"], "formed": ["Si124–H288", "Hf153–H289", "O177–Hf189", "Hf189–H288", "Hf243–O275"]}, "barrier_eV": {"HSE06": 0.5, "HISS": 0.59, "r²SCAN": 0.44, "r²SCAN+rVV10": 0.43}, "reverse_barrier_eV": {"HSE06": 1.09, "HISS": 1.28, "r²SCAN": 1.09, "r²SCAN+rVV10": 1.08, "RPBE": 1.0}, "reaction_energy_eV": {"HSE06": -0.59, "HISS": -0.69, "r²SCAN": -0.64, "r²SCAN+rVV10": -0.64, "RPBE": -0.52}, "eV over the neutral site alone and H₂ in the gas": {"start": {"HSE06": 0.25, "HISS": 0.2, "r²SCAN": 0.16, "r²SCAN+rVV10": 0.05, "RPBE": 0.54}, "top": {"r²SCAN": 0.6}, "end": {"HSE06": -0.34, "HISS": -0.49, "r²SCAN+rVV10": -0.6, "RPBE": 0.02}}, "agreement_of_the_functionals": {"spread_of_the_barrier": "0.16 eV, or 32% of HSE06's barrier", "all_give_the_reaction_energy_one_sign": true}, "paths": {"HSE06": {"distance_along_it_angstrom": [0.0, 0.6, 1.4, 2.0, 2.77, 3.45, 4.22], "uncorrected_energy_eV": [0.0, 0.03, 0.21, 0.49, -0.41, -0.58, -0.6], "lengths_angstrom": {"Si124–Hf189": [2.82, 2.84, 2.89, 3.04, 3.28, 3.4, 3.42], "Si124–H288": [2.68, 2.54, 2.2, 1.8, 1.49, 1.47, 1.47], "Hf153–O198": [2.41, 2.36, 2.33, 2.35, 2.38, 2.45, 3.14], "Hf153–H289": [2.84, 2.69, 2.43, 2.29, 2.2, 2.18, 2.14], "O177–Hf189": [3.03, 3.03, 2.96, 2.91, 2.83, 2.47, 2.45], "Hf189–H288": [3.21, 3.12, 2.8, 2.53, 2.24, 2.18, 2.2], "Hf243–O275": [2.97, 2.81, 2.69, 2.66, 2.65, 2.6, 2.59], "H288–H289": [0.76, 0.78, 1.03, 1.96, 2.33, 2.33]}}, "r²SCAN": {"distance_along_it_angstrom": [0.0, 0.55, 1.23, 1.96, 2.77, 3.44, 4.17], "uncorrected_energy_eV": [0.0, 0.02, 0.15, 0.43, -0.45, -0.6, -0.65], "lengths_angstrom": {"Si124–Hf189": [2.81, 2.83, 2.87, 3.03, 3.26, 3.38, 3.41], "Si124–H288": [2.68, 2.55, 2.27, 1.8, 1.49, 1.48, 1.48], "Hf153–O198": [2.45, 2.4, 2.35, 2.38, 2.42, 2.67, 3.2], "Hf153–H289": [2.85, 2.73, 2.51, 2.34, 2.26, 2.18, 2.13], "O177–Hf189": [3.05, 3.05, 3.01, 2.94, 2.86, 2.51, 2.45], "Hf189–H288": [3.21, 3.14, 2.88, 2.54, 2.21, 2.16, 2.19], "Hf243–O275": [2.99, 2.87, 2.76, 2.71, 2.71, 2.65, 2.6], "H288–H289": [0.76, 0.78, 1.03, 1.99, 2.32, 2.33]}}}, "hydrogen's_vibrations_in_r²SCAN": {"moving_atoms_with_all_others_held": ["H288", "H289"], "harmonic_modes_per_cm": {"start": [238, 302, 511, 642, 733, 4189], "top": ["564i", 535, 809, 1139, 1230, 1435], "end": [795, 804, 867, 973, 1162, 2246], "H₂ in the gas": [4437]}, "zero_point_energy_to_add_eV": {"barrier": {"H": -0.091, "D": -0.064}, "top_over_H₂_in_the_gas": {"H": 0.04, "D": 0.03}, "reverse_barrier": {"H": -0.105, "D": -0.074}, "reaction_energy": {"H": 0.014, "D": 0.01}}}, "rates": {"about": "Estimates as (kT/h) exp(−barrier/kT), with any zero-point term above, and with no entropy or tunnelling. They are for atoms that already lie as at that end, so the supply of a reactant isn't in them. A barrier under 0.15 eV has none, nor has a path with no top between its ends, or an end that is held or that lies over a dip. The isotope ratio is from the harmonic partition functions of the modes above. An error of 0.1 eV is a factor of 18 at 125 °C, and of 6 at 400 °C.", "forward at 125 °C": {"log10_per_second": {"HSE06": 7.7, "HISS": 6.6, "r²SCAN": 8.5, "r²SCAN+rVV10": 8.6, "RPBE": 8.0}, "spread_in_decades": 2.0, "rate_over_that_with_D_for_every_moving_H": 3.5}, "forward at 400 °C": {"log10_per_second": {"HSE06": 10.1, "HISS": 9.4, "r²SCAN": 10.5, "r²SCAN+rVV10": 10.6, "RPBE": 10.2}, "spread_in_decades": 1.2, "rate_over_that_with_D_for_every_moving_H": 2.5}, "reverse at 125 °C": {"log10_per_second": {"HSE06": 0.5, "HISS": -2.0, "r²SCAN": 0.5, "r²SCAN+rVV10": 0.6, "RPBE": 1.6}, "spread_in_decades": 3.6, "rate_over_that_with_D_for_every_moving_H": 2.5}, "reverse at 400 °C": {"log10_per_second": {"HSE06": 5.8, "HISS": 4.3, "r²SCAN": 5.8, "r²SCAN+rVV10": 5.8, "RPBE": 6.4}, "spread_in_decades": 2.1, "rate_over_that_with_D_for_every_moving_H": 1.8}}, "electrons_in_HSE06": {"gap of Si, eV": 1.13, "start": {"iao_charges": {"H288": 0.04, "H289": 0.0, "Si124": 1.05, "Hf189": 1.45, "Hf153": 1.54}, "localised orbitals over the valence edge of Si": [{"eV": -1.05, "spin": "both", "filling": 1.0, "largest_shares": {"Si124": 0.4, "Hf189": 0.13, "O263": 0.1, "O166": 0.06}}]}, "top": {"iao_charges": {"H288": 0.0, "H289": -0.25, "Si124": 1.25, "Hf189": 1.51, "Hf153": 1.51}, "localised orbitals over the valence edge of Si": [{"eV": -1.08, "spin": "both", "filling": 1.0, "largest_shares": {"H289": 0.24, "Si124": 0.2, "H288": 0.16, "O263": 0.07}}]}, "end": {"iao_charges": {"H288": -0.22, "H289": -0.41, "Si124": 1.61, "Hf189": 1.57, "Hf153": 1.5}, "localised orbitals over the valence edge of Si": [{"eV": -2.16, "spin": "both", "filling": 1.0, "largest_shares": {"H289": 0.49, "O186": 0.08}}]}}, "ends_in_HSE06": {"start": [{"atom": "H288", "bonds_angstrom": {"H289": 0.754}}, {"atom": "H289", "bonds_angstrom": {"H288": 0.754, "Hf287": 2.422}, "bond_angles_degrees": [86.8]}, {"atom": "Si124", "bonds_angstrom": {"O263": 1.659, "O166": 1.667, "O200": 1.696, "Hf189": 2.823}, "bond_angles_degrees": [93.8, 94.9, 106.3, 106.6, 115.2, 137.3]}, {"atom": "Hf189", "bonds_angstrom": {"O232": 1.964, "O164": 2.005, "O280": 2.1, "O185": 2.123, "O154": 2.236, "Si124": 2.823}}, {"atom": "Hf153", "bonds_angstrom": {"O186": 1.963, "O161": 1.994, "O154": 2.055, "O185": 2.164, "O229": 2.187, "O198": 2.411}}], "end": [{"atom": "H288", "bonds_angstrom": {"Si124": 1.474, "Hf189": 2.198}, "bond_angles_degrees": [136.4]}, {"atom": "H289", "bonds_angstrom": {"Hf153": 2.14, "Hf287": 2.229}, "bond_angles_degrees": [160.9]}, {"atom": "Si124", "bonds_angstrom": {"H288": 1.474, "O166": 1.606, "O263": 1.607, "O200": 1.617}, "bond_angles_degrees": [102.7, 103.3, 106.6, 113.4, 114.9, 115.9]}, {"atom": "Hf189", "bonds_angstrom": {"O232": 1.971, "O280": 2.023, "O164": 2.048, "O185": 2.098, "O154": 2.168, "H288": 2.198, "O177": 2.452}}, {"atom": "Hf153", "bonds_angstrom": {"O186": 1.956, "O161": 2.063, "O154": 2.111, "O229": 2.115, "H289": 2.14, "O185": 2.15}}]}, "near_atoms_in_HSE06_angstrom": {"start": {"H289": [-0.56, 0.52, 0.64], "H288": [-0.61, 0.39, -0.1], "Hf153": [0.14, -2.23, 0.73], "Hf287": [0.77, 2.46, 0.06], "O154": [-1.72, -1.74, 0.0], "Si124": [0.38, 0.23, -2.59], "O166": [1.01, 1.48, -1.69], "O186": [1.88, -1.42, 0.32], "O128": [2.54, 1.24, 0.54], "O229": [0.66, -1.09, 2.52], "O257": [0.49, 2.06, 2.03], "O185": [0.22, -2.79, -1.36], "Hf268": [2.41, -0.24, 1.86], "O174": [-1.0, 3.18, -0.13], "Hf189": [-1.49, -1.86, -2.22], "O175": [-2.15, 0.2, 2.99], "O147": [-3.7, 0.33, -0.29], "O200": [1.87, -0.25, -3.25], "Hf120": [-1.37, 2.14, 2.97], "O219": [-2.83, 2.18, 1.57], "O263": [0.92, -3.83], "O232": [-3.04, -0.7, -2.56], "O198": [-1.32, -2.83, 2.55], "O190": [-2.61, 1.86, -2.42], "O161": [0.55, -4.13, 1.16], "Si163": [-1.65, 1.99, -3.76], "O280": [-2.66, -3.48, -1.57], "O164": [-1.16, -2.17, -4.17], "Si213": [2.82, -1.54, -3.57], "O275": [4.1, -1.0, 2.46], "O177": [-0.83, -4.75, -2.86], "Si235": [-2.32, -4.88, -2.33], "Hf243": [4.66, 1.62, 3.73]}, "top, those over 0.1 Å from the start": {"H289": [0.0, 0.0, 0.0], "H288": [-0.13, -0.17, -1.01], "Hf153": [0.11, -2.15], "Si124": [0.45, 0.34, -2.63], "O166": [1.13, 1.61, -1.84], "O186": [2.04, -1.73, 0.55], "O128": [2.53, 1.1, 0.46], "O185": [0.26, -2.63, -1.38], "O174": [3.01, -0.15], "O161": [0.43, -4.13, 1.09], "O275": [4.14, -0.85, 2.61]}, "end, those over 0.1 Å from the start": {"H289": [0.17, 0.1, 0.29], "H288": [-0.29, -0.41, -1.94], "Hf153": [0.32, -2.02, 0.55], "Hf287": [0.74, 2.24, 0.08], "O154": [-1.7, -1.93, -0.06], "Si124": [0.57, 0.42, -2.8], "O166": [1.2, 1.56, -1.85], "O186": [2.22, -1.55, 0.39], "O229": [0.66, -1.24, 2.48], "O185": [0.37, -2.57, -1.53], "O174": [-1.04, 2.89, -0.13], "Hf189": [-1.57, -2.18, -2.21], "O147": [-3.57, 0.33, -0.26], "O200": [1.87, -0.37, -3.35], "O219": [-2.89, 2.22, 1.65], "O263": [-0.44, 0.93, -3.93], "O232": [-2.94, -2.52], "O198": [-1.68, -2.92, 2.79], "O161": [0.44, -3.99, 1.15], "O280": [-2.86, -3.61, -1.56], "Si213": [2.92, -1.61, -3.61], "O275": [4.11, 2.65], "O177": [-0.91, -4.46, -2.8], "Hf243": [4.62, 1.53, 3.69]}}, "other_routes_in_r²SCAN": ["It came to the given one's energies again."], "run_times": ["r²SCAN relaxation in our DFT code (287 atoms): 182 s on 16 vCPUs (AMD EPYC).", "r²SCAN single point with a search for lower states in our DFT code, 5 runs (286 to 288 atoms): 214 to 792 s each on 32 vCPUs (AMD EPYC, Intel Xeon).", "sketches of the reaction's routes from a model of springs: 4 s on 2 vCPUs (AMD EPYC).", "searches for saddles and their ends with a learned potential, and not DFT (288 atoms): 34 s on one shared H100.", "r²SCAN single point in our DFT code, 3 runs (288 atoms): 88 to 460 s each on 16 vCPUs (AMD EPYC, Intel Xeon).", "r²SCAN relaxation of a reaction's end in our DFT code, 7 runs (286 to 288 atoms): 188 to 1,027 s each on 16 vCPUs (AMD EPYC, AMD EPYC 9755, Intel Xeon).", "search of the reaction's routes with the learned potential PET-MAD (288 atoms): 754 s on 16 vCPUs (AMD EPYC).", "r²SCAN elastic band in our DFT code, 2 runs (288 atoms): 1,146 to 1,746 s each on 32 vCPUs (AMD EPYC, Intel Xeon).", "HSE06 relaxation in our DFT code (287 atoms): 473 s on 32 vCPUs (AMD EPYC).", "HSE06 single point with a search for lower states in our DFT code (287 atoms): 79 s on one H200.", "HSE06 relaxation of a reaction's end in our DFT code, 3 runs (286 to 288 atoms): 662 to 1,275 s each on 32 vCPUs (AMD EPYC, Intel Xeon).", "HSE06 elastic band in our DFT code (288 atoms): 186 s on one H100.", "HSE06 single point with a search for lower states in our DFT code, 4 runs (286 to 288 atoms): 1,784 to 4,412 s each on 32 vCPUs (AMD EPYC, Intel Xeon).", "HISS single point with a search for lower states in our DFT code, 4 runs (286 to 288 atoms): 1,559 to 2,487 s each on 32 vCPUs (AMD EPYC, Intel Xeon).", "HISS single point with a search for lower states in our DFT code (287 atoms): 97 s on one H200.", "RPBE single point with a search for lower states in our DFT code, 5 runs (286 to 288 atoms): 107 to 231 s each on 32 vCPUs (AMD EPYC, Intel Xeon).", "r²SCAN+rVV10 single point with a search for lower states in our DFT code, 5 runs (286 to 288 atoms): 145 to 859 s each on 32 vCPUs (Intel Xeon).", "r²SCAN displacements of hydrogen in our DFT code, 3 runs (288 atoms): 500 to 1,153 s each on 16 vCPUs (AMD EPYC, AMD EPYC 9755, Intel Xeon)."]}